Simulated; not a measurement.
{"series": "Responses to fields and strains: Hf0.5Zr0.5O2 with n Y on cation sites and n H on anion sites, in a cell of 32 formula units, stress-free", "what_changes": "the number n", "about": "These values are gathered from the members' own records, and the series may have further members that aren't given here. A pair of members is compared in the methods that have both. The methods disagree on it if two put it in opposite orders, each by more than any stated margin, and it's otherwise too close to tell if one is within that margin. Signs are counted likewise. A percentage is null where the mean size is within the margin. Agreement between methods doesn't show that they're right.", "quantities": [{"quantity": "the polar phase's mean static permittivity", "methods_and_checks": ["DFT, for one domain at 0 K, from structures that the learned potential PET-MAD proposed. Each functional has its own relaxations. Against measurements, the static permittivity of stress-free cells in r²SCAN+rVV10 had errors of −31 to +145% (8 values) in HfO2 and its alloys and −11 to +27% (6 values) in ZrO2 and its alloys."], "members": [{"member": "n = 0 (Hf16Zr16O64)", "r²SCAN+rVV10": 22.9, "r²SCAN": 23.6, "PBEsol": 24.2, "LDA": 22.7, "HSE06": 22.7}, {"member": "n = 1 (Zr16Hf15YO63H)", "r²SCAN+rVV10": 22.9, "r²SCAN": 23.6, "PBEsol": 24.2, "LDA": 22.7, "HSE06": 22.7}, {"member": "n = 2 (Hf15Zr15Y2O62H2)", "r²SCAN+rVV10": 22.7, "r²SCAN": 23.4, "PBEsol": 23.9, "LDA": 22.6, "HSE06": 22.5}], "agreement": {"margin": 0.2, "all methods": {"on_each_member's_sign": {"agree": 3, "disagree": 0}, "on_each_pair's_order": {"agree": 0, "disagree": 0, "too_close_to_tell": 3}}, "r²SCAN against r²SCAN+rVV10": {"on_each_member's_sign": {"agree": 3, "disagree": 0}, "on_each_pair's_order": {"agree": 0, "disagree": 0, "too_close_to_tell": 3}, "mean_difference": 0.7, "mean_absolute_difference_as_percent_of_the_mean_size": 3.1, "mean_absolute_difference_in_changes_between_members_as_percent_of_their_mean_size": null}, "PBEsol against r²SCAN+rVV10": {"on_each_member's_sign": {"agree": 3, "disagree": 0}, "on_each_pair's_order": {"agree": 0, "disagree": 0, "too_close_to_tell": 3}, "mean_difference": 1.27, "mean_absolute_difference_as_percent_of_the_mean_size": 5.5, "mean_absolute_difference_in_changes_between_members_as_percent_of_their_mean_size": null}, "LDA against r²SCAN+rVV10": {"on_each_member's_sign": {"agree": 3, "disagree": 0}, "on_each_pair's_order": {"agree": 0, "disagree": 0, "too_close_to_tell": 3}, "mean_difference": -0.167, "mean_absolute_difference_as_percent_of_the_mean_size": 0.7, "mean_absolute_difference_in_changes_between_members_as_percent_of_their_mean_size": null}, "HSE06 against r²SCAN+rVV10": {"on_each_member's_sign": {"agree": 3, "disagree": 0}, "on_each_pair's_order": {"agree": 0, "disagree": 0, "too_close_to_tell": 3}, "mean_difference": -0.2, "mean_absolute_difference_as_percent_of_the_mean_size": 0.9, "mean_absolute_difference_in_changes_between_members_as_percent_of_their_mean_size": null}}}, {"quantity": "the polar phase's e33, in C/m²", "methods_and_checks": ["DFT, for one domain at 0 K, from structures that the learned potential PET-MAD proposed. Each functional has its own relaxations. Signs are for an axis along the polarisation, as counted from the fluorite structure. This quantity wasn't checked against measurements in HfO2 or ZrO2."], "members": [{"member": "n = 0 (Hf16Zr16O64)", "r²SCAN+rVV10": -1.52, "r²SCAN": -1.37, "PBEsol": -1.44, "LDA": -1.61, "HSE06": -1.35}, {"member": "n = 1 (Zr16Hf15YO63H)", "r²SCAN+rVV10": -1.49, "r²SCAN": -1.33, "PBEsol": -1.41, "LDA": -1.59, "HSE06": -1.29}, {"member": "n = 2 (Hf15Zr15Y2O62H2)", "r²SCAN+rVV10": -1.44, "r²SCAN": -1.28, "PBEsol": -1.36, "LDA": -1.55, "HSE06": -1.22}], "agreement": {"margin": 0.015, "all methods": {"on_each_member's_sign": {"agree": 3, "disagree": 0}, "on_each_pair's_order": {"agree": 3, "disagree": 0}}, "r²SCAN against r²SCAN+rVV10": {"on_each_member's_sign": {"agree": 3, "disagree": 0}, "on_each_pair's_order": {"agree": 3, "disagree": 0}, "mean_difference": 0.157, "mean_absolute_difference_as_percent_of_the_mean_size": 10.6, "mean_absolute_difference_in_changes_between_members_as_percent_of_their_mean_size": 12.5}, "PBEsol against r²SCAN+rVV10": {"on_each_member's_sign": {"agree": 3, "disagree": 0}, "on_each_pair's_order": {"agree": 3, "disagree": 0}, "mean_difference": 0.08, "mean_absolute_difference_as_percent_of_the_mean_size": 5.4, "mean_absolute_difference_in_changes_between_members_as_percent_of_their_mean_size": 0.0}, "LDA against r²SCAN+rVV10": {"on_each_member's_sign": {"agree": 3, "disagree": 0}, "on_each_pair's_order": {"agree": 3, "disagree": 0}, "mean_difference": -0.1, "mean_absolute_difference_as_percent_of_the_mean_size": 6.7, "mean_absolute_difference_in_changes_between_members_as_percent_of_their_mean_size": 25.0}, "HSE06 against r²SCAN+rVV10": {"on_each_member's_sign": {"agree": 3, "disagree": 0}, "on_each_pair's_order": {"agree": 3, "disagree": 0}, "mean_difference": 0.197, "mean_absolute_difference_as_percent_of_the_mean_size": 13.3, "mean_absolute_difference_in_changes_between_members_as_percent_of_their_mean_size": 62.5}}}, {"quantity": "the polar phase's d33 with its plane clamped, in pm/V", "methods_and_checks": ["DFT, for one domain at 0 K, from structures that the learned potential PET-MAD proposed. Each functional has its own relaxations. Signs are for an axis along the polarisation, as counted from the fluorite structure. This quantity wasn't checked against measurements in HfO2 or ZrO2."], "members": [{"member": "n = 0 (Hf16Zr16O64)", "r²SCAN+rVV10": -3.88, "r²SCAN": -3.48, "PBEsol": -3.82, "LDA": -4.16, "HSE06": -3.32}, {"member": "n = 1 (Zr16Hf15YO63H)", "r²SCAN+rVV10": -3.88, "r²SCAN": -3.44, "PBEsol": -3.8, "LDA": -4.16, "HSE06": -3.22}, {"member": "n = 2 (Hf15Zr15Y2O62H2)", "r²SCAN+rVV10": -3.83, "r²SCAN": -3.36, "PBEsol": -3.74, "LDA": -4.12, "HSE06": -3.12}], "agreement": {"margin": 0.05, "all methods": {"on_each_member's_sign": {"agree": 3, "disagree": 0}, "on_each_pair's_order": {"agree": 0, "disagree": 0, "too_close_to_tell": 3}}, "r²SCAN against r²SCAN+rVV10": {"on_each_member's_sign": {"agree": 3, "disagree": 0}, "on_each_pair's_order": {"agree": 0, "disagree": 0, "too_close_to_tell": 3}, "mean_difference": 0.437, "mean_absolute_difference_as_percent_of_the_mean_size": 11.3, "mean_absolute_difference_in_changes_between_members_as_percent_of_their_mean_size": null}, "PBEsol against r²SCAN+rVV10": {"on_each_member's_sign": {"agree": 3, "disagree": 0}, "on_each_pair's_order": {"agree": 0, "disagree": 0, "too_close_to_tell": 3}, "mean_difference": 0.0767, "mean_absolute_difference_as_percent_of_the_mean_size": 2.0, "mean_absolute_difference_in_changes_between_members_as_percent_of_their_mean_size": null}, "LDA against r²SCAN+rVV10": {"on_each_member's_sign": {"agree": 3, "disagree": 0}, "on_each_pair's_order": {"agree": 0, "disagree": 0, "too_close_to_tell": 3}, "mean_difference": -0.283, "mean_absolute_difference_as_percent_of_the_mean_size": 7.3, "mean_absolute_difference_in_changes_between_members_as_percent_of_their_mean_size": null}, "HSE06 against r²SCAN+rVV10": {"on_each_member's_sign": {"agree": 3, "disagree": 0}, "on_each_pair's_order": {"agree": 0, "disagree": 0, "too_close_to_tell": 3}, "mean_difference": 0.643, "mean_absolute_difference_as_percent_of_the_mean_size": 16.7, "mean_absolute_difference_in_changes_between_members_as_percent_of_their_mean_size": null}}}, {"quantity": "the tetragonal phase's mean static permittivity", "methods_and_checks": ["DFT, for one domain at 0 K, from structures that the learned potential PET-MAD proposed. Each functional has its own relaxations. Against measurements, the static permittivity of stress-free cells in r²SCAN+rVV10 had errors of −31 to +145% (8 values) in HfO2 and its alloys and −11 to +27% (6 values) in ZrO2 and its alloys."], "members": [{"member": "n = 0 (Hf16Zr16O64)", "r²SCAN+rVV10": 60.2, "r²SCAN": 77.3, "PBEsol": 63.4, "LDA": 46.2, "HSE06": 62.9}, {"member": "n = 1 (Zr16Hf15YO63H)", "r²SCAN+rVV10": 60.1, "r²SCAN": 81.4, "PBEsol": 63.5, "LDA": 45.6, "HSE06": 64.7}, {"member": "n = 2 (Hf15Zr15Y2O62H2)", "note": "In r²SCAN the tetragonal cell has distorted with the cell's own period, and only 57% of the Hf and Zr that could have eight bonds keep them. That can halve its permittivity. The other methods are in a less distorted form.", "r²SCAN+rVV10": 55.5, "r²SCAN": 39.0, "PBEsol": 55.3, "LDA": 40.1, "HSE06": 65.4}], "agreement": {"margin": 0.5, "all methods": {"on_each_member's_sign": {"agree": 3, "disagree": 0}, "on_each_pair's_order": {"agree": 0, "disagree": 3}}, "r²SCAN against r²SCAN+rVV10": {"on_each_member's_sign": {"agree": 3, "disagree": 0}, "on_each_pair's_order": {"agree": 2, "disagree": 0, "too_close_to_tell": 1}, "mean_difference": 7.3, "mean_absolute_difference_as_percent_of_the_mean_size": 31.2, "mean_absolute_difference_in_changes_between_members_as_percent_of_their_mean_size": 804.3}, "PBEsol against r²SCAN+rVV10": {"on_each_member's_sign": {"agree": 3, "disagree": 0}, "on_each_pair's_order": {"agree": 2, "disagree": 0, "too_close_to_tell": 1}, "mean_difference": 2.13, "mean_absolute_difference_as_percent_of_the_mean_size": 3.9, "mean_absolute_difference_in_changes_between_members_as_percent_of_their_mean_size": 76.6}, "LDA against r²SCAN+rVV10": {"on_each_member's_sign": {"agree": 3, "disagree": 0}, "on_each_pair's_order": {"agree": 2, "disagree": 0, "too_close_to_tell": 1}, "mean_difference": -14.6, "mean_absolute_difference_as_percent_of_the_mean_size": 25.0, "mean_absolute_difference_in_changes_between_members_as_percent_of_their_mean_size": 29.8}, "HSE06 against r²SCAN+rVV10": {"on_each_member's_sign": {"agree": 3, "disagree": 0}, "on_each_pair's_order": {"agree": 0, "disagree": 2, "too_close_to_tell": 1}, "mean_difference": 5.73, "mean_absolute_difference_as_percent_of_the_mean_size": 9.8, "mean_absolute_difference_in_changes_between_members_as_percent_of_their_mean_size": 153.2}}}, {"quantity": "the monoclinic phase's mean static permittivity", "methods_and_checks": ["DFT, for one domain at 0 K, from structures that the learned potential PET-MAD proposed. Each functional has its own relaxations. Against measurements, the static permittivity of stress-free cells in r²SCAN+rVV10 had errors of −31 to +145% (8 values) in HfO2 and its alloys and −11 to +27% (6 values) in ZrO2 and its alloys."], "members": [{"member": "n = 0 (Hf16Zr16O64)", "r²SCAN+rVV10": 18.5, "r²SCAN": 18.8, "PBEsol": 19.4, "LDA": 18.5, "HSE06": 18.1}, {"member": "n = 1 (Zr16Hf15YO63H)", "r²SCAN+rVV10": 18.3, "r²SCAN": 18.6, "PBEsol": 19.2, "LDA": 18.2, "HSE06": 17.9}, {"member": "n = 2 (Hf15Zr15Y2O62H2)", "r²SCAN+rVV10": 18.0, "r²SCAN": 18.4, "PBEsol": 18.8, "LDA": 17.9, "HSE06": 17.7}], "agreement": {"margin": 0.2, "all methods": {"on_each_member's_sign": {"agree": 3, "disagree": 0}, "on_each_pair's_order": {"agree": 1, "disagree": 0, "too_close_to_tell": 2}}, "r²SCAN against r²SCAN+rVV10": {"on_each_member's_sign": {"agree": 3, "disagree": 0}, "on_each_pair's_order": {"agree": 1, "disagree": 0, "too_close_to_tell": 2}, "mean_difference": 0.333, "mean_absolute_difference_as_percent_of_the_mean_size": 1.8, "mean_absolute_difference_in_changes_between_members_as_percent_of_their_mean_size": 20.0}, "PBEsol against r²SCAN+rVV10": {"on_each_member's_sign": {"agree": 3, "disagree": 0}, "on_each_pair's_order": {"agree": 2, "disagree": 0, "too_close_to_tell": 1}, "mean_difference": 0.867, "mean_absolute_difference_as_percent_of_the_mean_size": 4.7, "mean_absolute_difference_in_changes_between_members_as_percent_of_their_mean_size": 20.0}, "LDA against r²SCAN+rVV10": {"on_each_member's_sign": {"agree": 3, "disagree": 0}, "on_each_pair's_order": {"agree": 2, "disagree": 0, "too_close_to_tell": 1}, "mean_difference": -0.0667, "mean_absolute_difference_as_percent_of_the_mean_size": 0.4, "mean_absolute_difference_in_changes_between_members_as_percent_of_their_mean_size": 20.0}, "HSE06 against r²SCAN+rVV10": {"on_each_member's_sign": {"agree": 3, "disagree": 0}, "on_each_pair's_order": {"agree": 1, "disagree": 0, "too_close_to_tell": 2}, "mean_difference": -0.367, "mean_absolute_difference_as_percent_of_the_mean_size": 2.0, "mean_absolute_difference_in_changes_between_members_as_percent_of_their_mean_size": 20.0}}}]}